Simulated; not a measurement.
{"formula": "Fr2CuAsCl6", "space_group": "Fm-3m", "property": "spin–orbit splittings at the band edges", "method": {"name": "r²SCAN with spin–orbit coupling", "program": "dft", "known_error": "In our tests on 11 semiconductors with no atom heavier than tellurium, r²SCAN's split-off energies were typically 5% under the measured ones (in Carrier and Wei, arXiv:cond-mat/0403409), while its gaps are usually too narrow, and its spin splittings have had only one test against measurement (Sakano et al., arXiv:1205.3005)."}, "notes": ["The bands, and so the gap, were made self-consistent with spin–orbit coupling, with no atom moved.", "The crystal has an inversion, which with time reversal keeps every level twofold, so no band's spins are split.", "The remaining notes are on the crystal's structure and ground state.", "Nearly all the compounds of Fr from which the hull is built are copies of like elements' compounds, so a missing competing phase is likelier than usual.", "r²SCAN binds monovalent Cu in halides too weakly against divalent Cu and the metal, by 0.3 to 0.5 eV for each Cu atom in our tests against measurement. So it makes the real CuCl, CuBr and CuI unstable, and halides with less Cu too stable.", "r²SCAN+rVV10 puts Cu's and Ag's filled d levels too high, so such a compound's gap is typically 1 to 2 eV too narrow, and can close."], "structure": {"cell": {"a": 10.145}, "sites": [["Fr", "8c", 0.25, 0.25, 0.25], ["Cu", "4a", 0, 0, 0], ["As", "4b", 0.5, 0.5, 0.5], ["Cl", "24e", 0.2489, 0, 0]], "relaxed_in": "r²SCAN+rVV10", "starting_structure": "a guess, made by putting other elements into another crystal's structure, with its cell estimated from like compounds, by learned potentials and a fit to DFT's volumes"}, "values": {"r²SCAN_gap_without_the_coupling_eV": 0.68, "r²SCAN_gap_with_the_coupling_eV": 0.66, "valence_top_at": "X", "conduction_bottom_at": "L", "valence_spin_splitting_meV": 0, "valence_spin_splitting_coefficient_α_eV_Å": 0, "conduction_spin_splitting_meV": 0, "conduction_spin_splitting_coefficient_α_eV_Å": 0}, "ground_state": {"method": "r²SCAN+rVV10", "program": "dft", "energy_above_hull_meV_per_atom": 33, "magnetic_order": "none"}, "notes_on_the_results": {"notes": ["Without the coupling, neither edge is a threefold level that lies clear of the other bands, so no split-off energy is given."]}, "run_times": {"this_property": ["r²SCAN single point, 2 runs (10 atoms): 11 s (4×4×4 k-mesh) and 23 s (6×6×6 k-mesh) on 4 vCPUs (Intel Xeon).", "r²SCAN single point with band energies, 3 runs (10 atoms, 5×5×5 k-mesh): from 21 s (bands at 12 k-points) to 22 s (bands at 20 k-points) on 4 vCPUs (Intel Xeon), summing to 65 s.", "r²SCAN+SOC single point with band energies (10 atoms, 4×4×4 k-mesh, with a search for the band edges over many further k-points): 1.9 min on 16 vCPUs (Intel Xeon).", "Together these used 37 vCPU-minutes."]}}